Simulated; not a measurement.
{"material": "amorphous GeMgO₃ on GaN", "family": "amorphous insulators on GaN and silicon carbide", "design": {"channel": "GaN", "host": "Ge", "guest": "Mg", "share": 0.5, "nitrogen": 0}, "what": "one cell of amorphous GeMgO₃", "formula": "Mg24Ge24O72", "method": "Quenched from the melt with the learned potential PET-MAD, which also gave the vibrations, and relaxed with its cell in r²SCAN (our DFT code). The gap with vibrations is from one snapshot, so its difference from the gap at rest is noisy. A gap is at Γ. It passes over one filled level for every 20 anions, and up to as many empty ones that are spread over fewer than ten atoms. The optical permittivity is from r²SCAN in VASP.", "check_against_measurements": {"summary": "Barriers for holes were compared with 18 photoemission values from three groups, mostly of simple oxides on GaN. A change of insulator within one group's values was 0.63 eV off, against 1.03 eV for predicting no change, but among the metal oxides alone it was hardly better than predicting no change. Barriers for electrons failed the same check (1.6 eV off, no better than no change), and oxynitrides, the interface's own dipole and the other properties are unchecked.", "properties": {"barrier for holes": {"bar": "missed, with an error in a change of 0.63 eV, where 0.5 was allowed and predicting no change gives 1.03", "least_change_taken_as_resolved": "0.65 eV"}}, "failed": {"barrier for electrons": "an error in a change of 1.63 eV, against a bar of 0.50 and 1.60 for predicting no change"}}, "known_limit": "Against 12 measured cases on GaN and SiC, ten of this method's conduction edges were within about 0.8 eV, as often high as low. MgO's was about 3 eV too low, and that of an oxide of Al and Ti 1.5 eV too high. So a change in the barrier for electrons between insulators was no better than predicting none.", "caveats": ["By our own rule, a cell is partly crystallised if its cations' strongest Bragg peak is over half a perfect crystal's. Glassy ones have 0.15 to 0.4 of it, and some lie between.", "The hybrid's gaps of these glasses can miss those of real films by about 2 eV either way. Silica's is 9.9 eV against a measured 8.9 (Afanas'ev and Stesmans, 2000), and MgO's barriers on GaN are 2.3 eV for holes and 0.1 for electrons, against a measured 1.2 and 2.8 (Supardan and colleagues, 2019)."], "quench_ps": 14.7, "partly_crystallised": false, "density_g_cm3": 3.772, "optical_permittivity_zz": 2.846, "gap_ev": {"r2scan": 3.481, "hse06": 4.631, "dielectric_dependent_pbe0": 6.405, "dielectric_dependent_pbe0_with_vibrations": 5.968}, "cations": {"Ge": {"anions_around": 4.125, "median_bond_angstrom": 1.762}, "Mg": {"anions_around": 4.875, "median_bond_angstrom": 2.051}}, "largest_force_left_ev_angstrom": 0.017, "structure_from_learned_potential": {"lattice_angstrom": [[11.587, 0.0, 0.0], [0.0, 11.587, 0.0], [0.0, 0.0, 11.587]], "sites_fractional": [["O", 0.3131, 0.1386, 0.2048], ["O", 0.1773, 0.1437, 0.855], ["O", 0.2042, 0.6464, 0.3571], ["O", 0.1187, 0.2758, 0.106], ["O", 0.2243, 0.7089, 0.8402], ["Ge", 0.9696, 0.4148, 0.7564], ["Ge", 0.9223, 0.6794, 0.8581], ["O", 0.7489, 0.3578, 0.4926], ["O", 0.2478, 0.3844, 0.3197], ["Mg", 0.3753, 0.7978, 0.799], ["O", 0.6294, 0.0279, 0.5523], ["O", 0.0571, 0.9122, 0.8961], ["Ge", 0.5829, 0.8006, 0.3386], ["O", 0.5599, 0.317, 0.9072], ["Ge", 0.6861, 0.3474, 0.6267], ["O", 0.3503, 0.5374, 0.1932], ["Ge", 0.7004, 0.0316, 0.4223], ["O", 0.4849, 0.9061, 0.679], ["O", 0.1993, 0.5498, 0.6539], ["Ge", 0.2725, 0.0446, 0.9172], ["Ge", 0.8041, 0.9222, 0.027], ["Mg", 0.2294, 0.4113, 0.1359], ["Ge", 0.9593, 0.9222, 0.7814], ["Mg", 0.0459, 0.9848, 0.0456], ["Ge", 0.5528, 0.9146, 0.9733], ["O", 0.9142, 0.8987, 0.123], ["O", 0.0658, 0.5658, 0.199], ["O", 0.7246, 0.7553, 0.3651], ["Ge", 0.7792, 0.5213, 0.1828], ["O", 0.6847, 0.2317, 0.7232], ["Mg", 0.2493, 0.9652, 0.202], ["O", 0.2731, 0.0365, 0.5511], ["O", 0.3854, 0.5693, 0.453], ["Mg", 0.45, 0.041, 0.5761], ["O", 0.1249, 0.3732, 0.782], ["Ge", 0.4321, 0.2781, 0.5926], ["Mg", 0.6774, 0.948, 0.7087], ["O", 0.2224, 0.7941, 0.5597], ["O", 0.2995, 0.9546, 0.8024], ["O", 0.9761, 0.7576, 0.3301], ["Ge", 0.8522, 0.6853, 0.3916], ["Ge", 0.1058, 0.6999, 0.2559], ["Mg", 0.2075, 0.5348, 0.8454], ["Mg", 0.5376, 0.1636, 0.8284], ["O", 0.1496, 0.2687, 0.5554], ["Mg", 0.7876, 0.2889, 0.3359], ["O", 0.5383, 0.5101, 0.018], ["O", 0.3591, 0.3389, 0.0446], ["O", 0.5369, 0.2164, 0.1472], ["O", 0.9652, 0.127, 0.9954], ["Mg", 0.7627, 0.6303, 0.6762], ["O", 0.747, 0.0562, 0.0828], ["Mg", 0.6221, 0.3429, 0.0817], ["Ge", 0.8452, 0.1748, 0.07], ["Mg", 0.6068, 0.069, 0.1927], ["O", 0.681, 0.837, 0.0315], ["O", 0.9339, 0.1581, 0.5318], ["O", 0.613, 0.948, 0.3202], ["O", 0.711, 0.3934, 0.2186], ["O", 0.3659, 0.4769, 0.8313], ["Mg", 0.0701, 0.2516, 0.9276], ["Ge", 0.0616, 0.1842, 0.2084], ["O", 0.8497, 0.9583, 0.6653], ["Mg", 0.9615, 0.9324, 0.2921], ["O", 0.8323, 0.9166, 0.8771], ["O", 0.3212, 0.3784, 0.6126], ["O", 0.1507, 0.7976, 0.1543], ["O", 0.1186, 0.1901, 0.3512], ["O", 0.3957, 0.1294, 0.9543], ["O", 0.4253, 0.2018, 0.4645], ["Mg", 0.2061, 0.0665, 0.7024], ["O", 0.5379, 0.3893, 0.6104], ["O", 0.4978, 0.9781, 0.0958], ["O", 0.4991, 0.7928, 0.4685], ["Mg", 0.746, 0.3242, 0.8528], ["Ge", 0.9444, 0.008, 0.5523], ["O", 0.8623, 0.629, 0.5299], ["O", 0.4327, 0.1682, 0.6953], ["Ge", 0.305, 0.5217, 0.3364], ["O", 0.7599, 0.2792, 0.0129], ["O", 0.9943, 0.554, 0.8112], ["O", 0.6825, 0.624, 0.1367], ["O", 0.4432, 0.6776, 0.6825], ["O", 0.0529, 0.953, 0.4513], ["Ge", 0.4003, 0.1936, 0.0942], ["Ge", 0.448, 0.4166, 0.9365], ["O", 0.677, 0.7706, 0.65], ["Mg", 0.3844, 0.5338, 0.6278], ["Ge", 0.0313, 0.2511, 0.4628], ["Ge", 0.2011, 0.9238, 0.4847], ["Ge", 0.5318, 0.7788, 0.6181], ["O", 0.8493, 0.5533, 0.3163], ["O", 0.974, 0.7664, 0.7425], ["O", 0.9991, 0.6922, 0.9903], ["Mg", 0.5034, 0.5989, 0.1604], ["Ge", 0.0198, 0.5515, 0.0562], ["O", 0.2712, 0.8917, 0.3544], ["O", 0.918, 0.3145, 0.8496], ["Mg", 0.2933, 0.2241, 0.3603], ["O", 0.6026, 0.0073, 0.8621], ["O", 0.699, 0.1472, 0.3288], ["O", 0.8435, 0.9715, 0.4258], ["O", 0.7756, 0.6586, 0.8537], ["O", 0.4981, 0.7813, 0.9227], ["Ge", 0.1692, 0.3997, 0.6353], ["Mg", 0.1596, 0.7965, 0.9702], ["O", 0.881, 0.4945, 0.0686], ["O", 0.2258, 0.9614, 0.0333], ["O", 0.9518, 0.3483, 0.385], ["Mg", 0.3361, 0.7399, 0.4263], ["O", 0.9055, 0.2035, 0.2101], ["O", 0.7648, 0.4545, 0.7119], ["Mg", 0.8828, 0.463, 0.4856], ["Mg", 0.1457, 0.712, 0.6854], ["Mg", 0.6443, 0.6755, 0.9706], ["O", 0.1387, 0.4836, 0.9977], ["O", 0.0531, 0.9933, 0.6742], ["O", 0.4861, 0.7357, 0.2515], ["O", 0.9974, 0.4219, 0.6078], ["O", 0.0798, 0.0332, 0.2048]]}, "structure_after_r2scan": {"lattice_angstrom": [[11.466, 0.09, 0.124], [0.09, 11.879, 0.407], [0.124, 0.407, 11.257]], "sites_fractional": [["O", 0.313, 0.1384, 0.2056], ["O", 0.1756, 0.1493, 0.8448], ["O", 0.2028, 0.6401, 0.3647], ["O", 0.1215, 0.2739, 0.1043], ["O", 0.2249, 0.7092, 0.8363], ["Ge", 0.97, 0.4244, 0.7621], ["Ge", 0.9185, 0.6835, 0.8549], ["O", 0.7541, 0.3548, 0.4948], ["O", 0.2468, 0.382, 0.3322], ["Mg", 0.3719, 0.8028, 0.7941], ["O", 0.628, 0.0284, 0.5556], ["O", 0.0588, 0.9153, 0.8984], ["Ge", 0.5835, 0.803, 0.3271], ["O", 0.561, 0.3209, 0.9073], ["Ge", 0.6844, 0.3484, 0.6307], ["O", 0.3436, 0.5386, 0.1932], ["Ge", 0.699, 0.0279, 0.4202], ["O", 0.4821, 0.895, 0.6753], ["O", 0.2007, 0.5493, 0.6525], ["Ge", 0.2754, 0.0508, 0.906], ["Ge", 0.8026, 0.9223, 0.0341], ["Mg", 0.2244, 0.4123, 0.1423], ["Ge", 0.9613, 0.9253, 0.7818], ["Mg", 0.0547, 0.9818, 0.0502], ["Ge", 0.5435, 0.9126, 0.9833], ["O", 0.9157, 0.8965, 0.1289], ["O", 0.0613, 0.5613, 0.2091], ["O", 0.7322, 0.768, 0.3392], ["Ge", 0.7723, 0.5186, 0.187], ["O", 0.686, 0.231, 0.7323], ["Mg", 0.3061, 0.9656, 0.1863], ["O", 0.2755, 0.0425, 0.5314], ["O", 0.3929, 0.5644, 0.4508], ["Mg", 0.4491, 0.0421, 0.5839], ["O", 0.1243, 0.3801, 0.7922], ["Ge", 0.4324, 0.2807, 0.5868], ["Mg", 0.6768, 0.9416, 0.711], ["O", 0.2369, 0.7979, 0.5603], ["O", 0.3031, 0.9671, 0.7899], ["O", 0.9787, 0.7515, 0.3344], ["Ge", 0.847, 0.6841, 0.3869], ["Ge", 0.1048, 0.6919, 0.2563], ["Mg", 0.2106, 0.5375, 0.8443], ["Mg", 0.5402, 0.1678, 0.8298], ["O", 0.1385, 0.2609, 0.5774], ["Mg", 0.794, 0.2789, 0.3434], ["O", 0.5362, 0.5073, 0.0205], ["O", 0.3536, 0.3454, 0.0428], ["O", 0.5311, 0.2141, 0.1421], ["O", 0.9666, 0.1252, 0.9984], ["Mg", 0.7533, 0.6241, 0.6788], ["O", 0.7453, 0.0534, 0.085], ["Mg", 0.6212, 0.3442, 0.0939], ["Ge", 0.8466, 0.1687, 0.0793], ["Mg", 0.6007, 0.071, 0.1915], ["O", 0.6756, 0.8411, 0.0459], ["O", 0.9271, 0.1533, 0.5104], ["O", 0.6058, 0.9503, 0.323], ["O", 0.7084, 0.3917, 0.2297], ["O", 0.3691, 0.4786, 0.8218], ["Mg", 0.0708, 0.2506, 0.9268], ["Ge", 0.0675, 0.1746, 0.2105], ["O", 0.8494, 0.9581, 0.6644], ["Mg", 0.9662, 0.9254, 0.2951], ["O", 0.83, 0.9128, 0.8807], ["O", 0.3173, 0.3782, 0.605], ["O", 0.1512, 0.7849, 0.1446], ["O", 0.1246, 0.1868, 0.3556], ["O", 0.3934, 0.1388, 0.9486], ["O", 0.4342, 0.2109, 0.4585], ["Mg", 0.1983, 0.0879, 0.6839], ["O", 0.5348, 0.3887, 0.6097], ["O", 0.4813, 0.974, 0.1068], ["O", 0.5049, 0.7776, 0.4638], ["Mg", 0.7419, 0.3245, 0.8598], ["Ge", 0.9454, 0.0068, 0.5447], ["O", 0.8506, 0.622, 0.53], ["O", 0.4319, 0.1687, 0.695], ["Ge", 0.3034, 0.5165, 0.3438], ["O", 0.7587, 0.2761, 0.0262], ["O", 0.9874, 0.562, 0.8036], ["O", 0.6739, 0.6211, 0.1376], ["O", 0.4532, 0.6686, 0.6882], ["O", 0.057, 0.9432, 0.4508], ["Ge", 0.3937, 0.2018, 0.087], ["Ge", 0.4523, 0.422, 0.9342], ["O", 0.6826, 0.7729, 0.6479], ["Mg", 0.3903, 0.5281, 0.6356], ["Ge", 0.0356, 0.2507, 0.4638], ["Ge", 0.2114, 0.9251, 0.4756], ["Ge", 0.5359, 0.7736, 0.6167], ["O", 0.8424, 0.5556, 0.3174], ["O", 0.9806, 0.776, 0.7421], ["O", 0.9921, 0.6912, 0.9902], ["Mg", 0.495, 0.6035, 0.1579], ["Ge", 0.0166, 0.5528, 0.0629], ["O", 0.2844, 0.8891, 0.3449], ["O", 0.9144, 0.3198, 0.8545], ["Mg", 0.2966, 0.2161, 0.3619], ["O", 0.5932, 0.005, 0.8644], ["O", 0.6954, 0.1464, 0.3232], ["O", 0.8431, 0.9677, 0.4231], ["O", 0.7711, 0.6609, 0.8535], ["O", 0.4923, 0.7845, 0.9342], ["Ge", 0.1668, 0.4017, 0.6368], ["Mg", 0.1558, 0.7909, 0.9663], ["O", 0.878, 0.4949, 0.0715], ["O", 0.2331, 0.9654, 0.0306], ["O", 0.9596, 0.353, 0.3829], ["Mg", 0.3404, 0.7336, 0.4203], ["O", 0.9088, 0.1959, 0.2191], ["O", 0.7527, 0.4539, 0.7149], ["Mg", 0.8833, 0.4624, 0.4796], ["Mg", 0.1472, 0.71, 0.6792], ["Mg", 0.6444, 0.6865, 0.9722], ["O", 0.1388, 0.4922, 0.0025], ["O", 0.0522, 0.0039, 0.6693], ["O", 0.4846, 0.7419, 0.2423], ["O", 0.0013, 0.431, 0.6077], ["O", 0.0823, 0.0294, 0.209]]}, "run_times": ["r²SCAN and HSE06 on the channel's crystal in our DFT code (4 atoms): 11 s on 16 vCPUs (Intel Xeon).", "melt, quench and vibrations of the glass with PET-MAD, 6 runs (120 atoms): 2,277 to 2,876 s each on 4 vCPUs (AMD EPYC).", "r²SCAN relaxation of the glass in our DFT code, 6 runs (120 atoms): 166 to 656 s each on 16 vCPUs (AMD EPYC, Intel Xeon).", "levels of the glass in our DFT code, once with HSE06 and twice with dielectric-dependent PBE0, 6 runs (120 atoms): 335 to 704 s each on 16 vCPUs (AMD EPYC).", "melt and quench of the insulator on the channel with PET-MAD, 10 runs (302 atoms): 1,591 to 2,232 s each on 16 vCPUs (AMD EPYC).", "r²SCAN relaxation of the stack in our DFT code, 10 runs (392 atoms): 380 to 859 s each on 16 vCPUs (AMD EPYC, Intel Xeon)."]}